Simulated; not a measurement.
{"formula": "MnV3(PO4)6", "space_group": "P1", "property": "effective masses", "method": {"name": "r²SCAN+U without spin–orbit coupling or phonons, as the bare bands' conductivity masses, averaged over each edge's carriers at 300 K", "program": "The DFT code and BoltzTraP2 26.3.1"}, "notes": ["A carrier's mass is the harmonic mean over directions.", "The distance to the next band is the least at one k-point, among the states within 0.1 eV of the edge.", "A density-of-states mass is that of one band with both spins which would hold as many carriers.", "The moments are held in their order, which a real crystal may have lost at 300 K. Another order, even of nearly the same energy, can halve or double a heavy mass.", "Values are capped at 50 mₑ. A heavier mass is only rough, and the interpolation's noise can make it far too light.", "These masses can depend strongly on the U, and with the same U two codes differed by a quarter in one of our tests. Real carriers in such a crystal may hop as small polarons, which are left out.", "Coordinates of k are in the reciprocal axes of the conventional cell.", "The remaining notes are on the crystal's structure and ground state.", "In our tests on oxides, the gap in r²SCAN with a U missed measured ones by 0.5 eV on average, and was about as often too wide as too narrow.", "r²SCAN+U can choose the wrong magnetic order, or give one to a crystal that really has none.", "With a U, an order of the d orbitals can distort a crystal far more than it really does."], "caution": "Some of these results are doubtful; see the notes after them.", "values": {"electron_mass_mₑ": 3.5, "electron_masses_by_direction_mₑ": {"at 14° from [1−1−1]": 2.1, "at 17° from [11−1]": 3.8, "at 6° from [1−11]": 9.3}, "electron_density_of_states_mass_mₑ": 3.6, "effective_density_of_conduction_states_at_300_K_per_cm3": 1.7e+20, "conduction_bottom_at": "zone-boundary point k = (0.5, 0, 0.5)", "distance_to_the_next_conduction_band_of_its_spin_eV": 0.02, "distance_to_the_conduction_bottom_of_the_other_spin_eV": 0.16, "hole_mass_mₑ": 43, "hole_masses_by_direction_mₑ": {"at 2° from b": 19, "at 6° from [10−1]": "over 50", "at 9° from [1−11]": "over 50"}, "hole_density_of_states_mass_mₑ": 11, "effective_density_of_valence_states_at_300_K_per_cm3": 8.8e+20, "valence_top_at": "near k = (−0.24, 0.47, 0.21)", "distance_to_the_next_valence_band_of_its_spin_eV": 0.95, "distance_to_the_valence_top_of_the_other_spin_eV": 0.97}, "structure": {"cell": {"a": 8.223, "b": 8.242, "c": 8.581, "alpha": 61.38, "beta": 61.39, "gamma": 60.1}, "sites": [["Mn", "1a", 0, 0, 0], ["V", "1a", 0.2933, 0.2833, 0.1342], ["V", "1a", 0.5073, 0.5082, 0.482], ["V", "1a", 0.7858, 0.7793, 0.651], ["P", "1a", 0.1148, 0.389, 0.8166], ["P", "1a", 0.1772, 0.892, 0.3104], ["P", "1a", 0.3917, 0.6781, 0.8166], ["P", "1a", 0.6241, 0.1767, 0.3096], ["P", "1a", 0.6768, 0.1119, 0.819], ["P", "1a", 0.8941, 0.6196, 0.3125], ["O", "1a", 0.0198, 0.8281, 0.4922], ["O", "1a", 0.0969, 0.4652, 0.2751], ["O", "1a", 0.1302, 0.1875, 0.8401], ["O", "1a", 0.1351, 0.398, 0.9803], ["O", "1a", 0.162, 0.0922, 0.289], ["O", "1a", 0.1666, 0.8768, 0.1448], ["O", "1a", 0.1857, 0.8335, 0.8483], ["O", "1a", 0.2719, 0.4515, 0.6346], ["O", "1a", 0.3794, 0.737, 0.3317], ["O", "1a", 0.4165, 0.481, 0.9694], ["O", "1a", 0.4476, 0.6496, 0.6297], ["O", "1a", 0.4623, 0.1707, 0.2724], ["O", "1a", 0.4857, 0.1155, 0.9815], ["O", "1a", 0.5458, 0.7512, 0.7926], ["O", "1a", 0.5497, 0.3765, 0.3359], ["O", "1a", 0.6383, 0.2768, 0.6389], ["O", "1a", 0.6536, 0.0144, 0.4905], ["O", "1a", 0.7397, 0.549, 0.3336], ["O", "1a", 0.7529, 0.9132, 0.7864], ["O", "1a", 0.8166, 0.1682, 0.1458], ["O", "1a", 0.8349, 0.6448, 0.5003], ["O", "1a", 0.8358, 0.1286, 0.8475], ["O", "1a", 0.8673, 0.8184, 0.1561], ["O", "1a", 0.9107, 0.5457, 0.7993]], "relaxed_in": "r²SCAN+U (U = 1.7 eV on Mn and 1 eV on V)", "starting_structure": "a calculated one from the Materials Project"}, "ground_state": {"method": "r²SCAN+U", "program": "dft", "energy_above_hull_meV_per_atom": 34, "magnetic_order": "ferromagnetic", "kind_of_order_is_decided_in_this_method": false}, "notes_on_the_results": {"notes": ["Holes, whose edge lies at a point near k = (−0.24, 0.47, 0.21): 19.4 mₑ at 2° from b, 82 at 6° from [10−1] and 160 at 9° from [1−11], with a harmonic mean of 42.9. Their density-of-states mass, that of one band with both spins which would hold as many carriers as all their valleys do, is 10.7 mₑ. At the edge's own wavevector, the next band of its spin lies 1.04 eV lower. Among the states within 0.1 eV of the edge, that vertical distance falls to about 0.95 eV. The other spin's edge lies about 0.97 eV lower.", "The gap of these bands, 0.71 eV, is well under HSE06's, 2.08, but HSE06 can overstate the gaps of such compounds, so either may be the nearer.", "The remaining notes are on the crystal's structure and ground state.", "The crystal's relaxation began in space group R3 with 34 atoms in the primitive cell, and didn't keep that symmetry.", "The magnetic order is undecided, since the lowest states are too close to rank with confidence."], "on_the_method": {"known_error": "We have no test on magnets or on bands as narrow as its electrons' and holes', whose masses depend strongly on the functional and the U, and whose real carriers often hop as small polarons."}}, "run_times": {"this_property": ["r²SCAN+U single point with band energies, 6 runs (34 atoms, 120 k-points, spin-polarised): from 1.8 min (bands at 2 k-points) to 4.9 min (bands at 320 k-points) on 16 vCPUs (AMD EPYC), summing to 21 min.", "BoltzTraP2, band interpolation and Boltzmann transport (34 atoms, 12 bands, 600 irreducible k-points): 7 s on 4 vCPUs (Intel Xeon).", "Together these used 5.6 vCPU-hours."]}}